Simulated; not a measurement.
{"formula": "Ti4AlC2S", "space_group": "P-6m2", "property": "relaxed structure and formation energy", "method": {"name": "r²SCAN", "program": "dft", "known_error": "On alloys and other crystals with few anions or none in our tests, it missed measured formation enthalpies by 0.05 eV per atom and volumes by 1.5% on average. Its competing phases and elements may have used any of our builds. Put on one zero, their energies agreed within 0.13 meV per atom in nine of ten, but about one magnetic run in fifty ended in another state."}, "notes": ["A learned potential took the relaxation's first steps, and DFT finished it. No distortion of lower symmetry was looked for, except any that an order of spins or orbitals brings, so the crystal may be unstable against one.", "The hull is built from a list of measured and predicted phases of these elements, in the same method. Most of those were relaxed by a learned potential and then loosely by DFT, which in a few left the potential's cell as it was.", "In our tests the cohesive energies of 22 transition metals missed by 0.4 eV per atom on average, and a compound carries its elements' errors in proportion.", "The states at the Fermi level are averaged over about 0.1 eV.", "A label such as Ti1 counts that element's sites, in the structure's order.", "Our list of phases has no other structure of this formula, so none was compared."], "values": {"formation_energy_eV_per_atom": -1.101, "energy_above_hull_meV_per_atom": 8, "cohesive_energy_eV_per_atom": 6.16, "band_gap_eV": 0.0, "states_at_fermi_level_per_eV_per_atom": 0.25, "unenhanced_sommerfeld_coefficient_mJ_per_K2_per_mol_of_atoms": 0.58, "density_g_per_cm3": 4.32, "volume_Å3_per_atom": 13.19, "magnetic_order": "none", "dimensions_of_bonding": 3, "is_polar": false, "nearest_neighbours_Å": {"Ti–C": 2.12, "Ti–S": 2.49, "Ti–Al": 2.89}, "neighbours": {"Ti1": "3 C at 2.14 Å, 3 S at 2.49 Å and 10 Ti (3 at 2.90, 6 at 3.13 and 1 at 3.42 Å) [TiC₃S₃ octahedron, angles 78 to 94°]", "Ti2": "3 C at 2.12 Å, 3 Al at 2.89 Å and 9 Ti (3 at 2.90 and 6 at 3.13 Å)", "Al": "6 Ti at 2.89 Å and 6 Al at 3.13 Å [anticuboctahedron]", "C": "6 Ti (3 at 2.12 and 3 at 2.14 Å)", "S": "6 Ti at 2.49 Å"}, "lowest_mixture_of_other_formulas": [{"formula": "Ti2AlC", "space_group": "P6_3/mmc", "share_of_atoms": 0.5, "formation_energy_eV_per_atom": -0.792, "structure_is_from": "the Materials Project"}, {"formula": "Ti2CS", "space_group": "P6_3/mmc", "share_of_atoms": 0.5, "formation_energy_eV_per_atom": -1.427, "structure_is_from": "the Materials Project"}], "energy_above_that_mixture_meV_per_atom": 8}, "structure": {"cell": {"a": 3.129, "c": 12.442}, "sites": [["Ti", "2g", 0, 0, 0.3627], ["Ti", "2h", "1/3", "2/3", 0.1809], ["Al", "1a", 0, 0, 0], ["C", "2i", "2/3", "1/3", 0.2704], ["S", "1d", "1/3", "2/3", 0.5]], "relaxed_in": "r²SCAN", "before_relaxation": {"source": "a calculated one from the Open Quantum Materials Database", "space_group": "P-6m2", "cell": {"a": 3.134, "c": 12.45}, "sites": [["Ti", "2g", 0, 0, 0.3624], ["Ti", "2h", "1/3", "2/3", 0.18], ["Al", "1a", 0, 0, 0], ["C", "2i", "2/3", "1/3", 0.2693], ["S", "1d", "1/3", "2/3", 0.5]]}}, "notes_on_the_results": {"notes": ["Through its 3 C and 3 S, Ti1 shares a face with 1 Ti, edges with 9 Ti, and corners with 9 Ti (Ti–C/S–Ti 137 to 179°). Through its 3 C, Ti2 shares edges with 3 Ti, and corners with 9 Ti (Ti–C–Ti 95 to 179°). That count leaves out Al.", "The formation energy is relative to ω-Ti (lower in r²SCAN than its usual form), fcc Al, graphite and orthorhombic S₈.", "No lower state came from starting with parallel spins."]}, "run_times": {"relaxation_and_ground_state": ["The learned potential PET-MAD, first guess at the structure, which DFT may not use (8 atoms): 12 s on 4 vCPUs (AMD EPYC).", "r²SCAN single point, 5 runs (8 atoms): from 6 s (363 k-points, light settings) to 15 s (1,024 k-points) on 4 vCPUs (AMD EPYC), summing to 54 s.", "r²SCAN relaxation (8 atoms, 432 k-points, 5 steps): 15 s on 4 vCPUs (AMD EPYC).", "r²SCAN single point with band energies (8 atoms, 676 k-points, bands at 204 k-points): 32 s on 4 vCPUs (AMD EPYC).", "Together these used 7.5 vCPU-minutes."]}}